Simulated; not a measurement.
{"formula": "Y2Ga2Al", "space_group": "P4/mbm", "property": "electric field gradients and quadrupole couplings", "method": {"name": "r²SCAN", "program": "dft", "known_error": "In our tests on 74 crystals, 83 quadrupole couplings of various elements lay typically 10% from the measured ones, and within 25% four times in five, though small ones can be far off."}, "notes": ["The gradients are for atoms at rest. Vzz is the tensor's principal value of largest size. A coupling is the size of eQVzz/h, for the isotope's tabulated quadrupole moment Q (Stone, IAEA, INDC(NDS)-0833, 2021)."], "caution": "Some of these results are doubtful; see the notes after them.", "values": {"sites": {"Y": {"Vzz_1e21_V_per_m2": -5.7, "asymmetry": 0.65}, "Ga": {"Vzz_1e21_V_per_m2": -7.74, "asymmetry": 0.61, "isotope": "69Ga", "quadrupole_coupling_size_MHz": 32.0, "highest_NQR_line_MHz": 16.9}, "Al": {"Vzz_1e21_V_per_m2": -0.56, "asymmetry": 0.0, "Vzz_axis": "along c", "isotope": "27Al", "quadrupole_coupling_size_MHz": 2.0, "highest_NQR_line_MHz": 0.599}}}, "structure": {"cell": {"a": 6.999, "c": 4.435}, "sites": [["Y", "4g", 0.1737, 0.6737, 0], ["Ga", "4h", 0.3714, 0.8714, 0.5], ["Al", "2b", 0, 0, 0.5]], "relaxed_in": "r²SCAN", "starting_structure": "a calculated one from the Alexandria database"}, "ground_state": {"method": "r²SCAN", "program": "dft", "energy_above_hull_meV_per_atom": 2, "magnetic_order": "none"}, "notes_on_the_results": {"notes": ["By Löwdin's projections, Al's p orbital along the axis of Vzz holds 0.87 electrons, and the two across it 0.70 each on average. These counts move charge from anions to cations, so they compare only between sites with like neighbours, and to about 0.03 electron. In our tests an imbalance of under 0.2 electron followed the gradient poorly.", "At Y and Ga, a coarser mesh of k-points may change the gradient by up to a quarter, or by 0.04 × 10²¹ V/m² where it is small."]}, "run_times": {"this_property": ["r²SCAN single point with electric field gradients, 2 runs (10 atoms): 11 s (882 k-points) and 13 s (1,944 k-points) on 16 vCPUs (AMD EPYC).", "r²SCAN single point (10 atoms, 400 k-points): 20 s on 4 vCPUs (AMD EPYC).", "Together these used 7.7 vCPU-minutes."]}}